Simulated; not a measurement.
{"formula": "Ba5Bi2OTe", "space_group": "P4/mmm", "property": "relaxed structure and formation energy", "method": {"name": "r²SCAN+rVV10", "program": "our DFT code", "known_error": "On compounds with a large volume per atom in our tests, it missed measured formation enthalpies by 0.06 eV per atom and volumes by 1.7% on average. Its competing phases and elements may have used any of our builds. Put on one zero, their energies agreed within 0.13 meV per atom in nine of ten, but about one magnetic run in fifty ended in another state."}, "notes": ["A learned potential took the relaxation's first steps, and DFT finished it. No distortion of lower symmetry was looked for, except any that an order of spins or orbitals brings, so the crystal may be unstable against one.", "The values with spin–orbit coupling rest on a further run, with no atom moved. All the others leave it out. In our tests on six compounds, our DFT code and VASP differed by 0.01 eV per atom on average in the coupling's effect on the formation energy.", "The hull is built from a list of measured and predicted phases of these elements, in the same method. Most of those were relaxed by a learned potential and then loosely by DFT, which in a few left the potential's cell as it was.", "Without spin–orbit coupling, which lowers free atoms of Tl, Pb, Bi and Po, the cohesive energy is too high.", "A label such as Ba1 counts that element's sites, in the structure's order.", "Our list of phases has no other structure of this formula, so none was compared.", "Its two gaps alone don't show whether spin–orbit coupling has inverted the bands.", "Without spin–orbit coupling, the gap in r²SCAN+rVV10 of a compound of Pb, Bi or Po can be far wider than the real one, as it is in PbTe and Bi₂Te₃.", "With spin–orbit coupling a gap in r²SCAN+rVV10 is usually too narrow, unless the bands are inverted, so it needn't be nearer the real one than the gap without."], "structure": {"cell": {"a": 5.224, "c": 12.808}, "sites": [["Ba", "1a", 0, 0, 0], ["Ba", "2e", 0, 0.5, 0.5], ["Ba", "2h", 0.5, 0.5, 0.2615], ["Bi", "2g", 0, 0, 0.2948], ["O", "1d", 0.5, 0.5, 0.5], ["Te", "1c", 0.5, 0.5, 0]], "relaxed_in": "r²SCAN+rVV10", "before_relaxation": {"source": "a calculated one from the Alexandria database", "space_group": "P4/mmm", "cell": {"a": 5.309, "c": 12.976}, "sites": [["Ba", "1a", 0, 0, 0], ["Ba", "2e", 0, 0.5, 0.5], ["Ba", "2h", 0.5, 0.5, 0.2604], ["Bi", "2g", 0, 0, 0.2946], ["O", "1d", 0.5, 0.5, 0.5], ["Te", "1c", 0.5, 0.5, 0]]}}, "values": {"formation_energy_eV_per_atom": -1.783, "energy_above_hull_meV_per_atom": 32, "cohesive_energy_eV_per_atom": 4.18, "band_gap_eV": 0.73, "gap_is_direct": true, "least_direct_gap_eV": 0.73, "density_g_per_cm3": 5.93, "volume_Å3_per_atom": 38.83, "magnetic_order": "none", "formation_energy_with_spin_orbit_eV_per_atom": -1.77, "band_gap_with_spin_orbit_eV": 0.21, "least_direct_gap_with_spin_orbit_eV": 0.21, "dimensions_of_bonding": 3, "is_polar": false, "nearest_neighbours_Å": {"Ba–O": 2.61, "Ba–Te": 3.35, "Ba–Bi": 3.71}, "neighbours": {"Ba1": "4 Te at 3.69 Å and 2 Bi at 3.78 Å", "Ba2": "2 O at 2.61 Å (180° apart), 4 Ba at 3.69 Å and 4 Bi at 3.71 Å", "Ba3": "1 O at 3.05 Å, 1 Te at 3.35 Å and 4 Bi at 3.72 Å", "Bi": "9 Ba (4 at 3.71, 4 at 3.72 and 1 at 3.78 Å)", "O": "6 Ba (4 at 2.61 and 2 at 3.05 Å) [OBa₆ octahedron, uneven bonds]", "Te": "6 Ba (2 at 3.35 and 4 at 3.69 Å)"}, "lowest_mixture_of_other_formulas": [{"formula": "Ba4Bi2O", "space_group": "I4mm", "share_of_atoms": 0.778, "formation_energy_eV_per_atom": -1.729, "structure_is_from": "the Materials Project"}, {"formula": "BaTe", "space_group": "Fm-3m", "share_of_atoms": 0.222, "formation_energy_eV_per_atom": -2.114, "structure_is_from": "the Materials Project"}], "energy_above_that_mixture_meV_per_atom": 32}, "notes_on_the_results": {"notes": ["Through its 4 Te, Ba1 shares edges with 4 Ba, and corners with 12 Ba (Ba–Te–Ba 90 to 180°). Through its 2 O, Ba2 shares corners with 10 Ba (Ba–O–Ba 90 to 180°). Through its 1 O and 1 Te, Ba3 shares corners with 10 Ba (Ba–O/Te–Ba 90 to 180°). That count leaves out Bi.", "The formation energy is relative to bcc Ba, rhombohedral Bi, O₂ molecules and trigonal Te.", "No moments survive from a start with parallel spins.", "The band gap is direct, at Γ."]}, "run_times": {"relaxation_and_ground_state": ["The learned potential PET-MAD, first guess at the structure, which DFT may not use (9 atoms): 17 s on 4 vCPUs (AMD EPYC).", "Our DFT code, r²SCAN+rVV10 single point, 2 runs (9 atoms, 32 k-points): 13 s and 14 s (spin-polarised) on 4 vCPUs (AMD EPYC).", "Our DFT code, r²SCAN+rVV10 relaxation (9 atoms, 64 k-points, 5 steps): 29 s on 4 vCPUs (AMD EPYC).", "Our DFT code, r²SCAN+rVV10 relaxation (9 atoms, 100 k-points, 2 steps): 11 s on 16 vCPUs (AMD EPYC).", "Our DFT code, r²SCAN+rVV10 single point with band energies (9 atoms, 72 k-points, bands at 55 k-points): 13 s on 16 vCPUs (AMD EPYC).", "Our DFT code, r²SCAN+rVV10 single point with band energies, 3 runs (9 atoms, 72 k-points): from 14 s (bands at 6 k-points) to 20 s (bands at 4 k-points) on 4 vCPUs (AMD EPYC), summing to 49 s.", "Our DFT code, r²SCAN+rVV10+SOC single point with band energies, 2 runs (9 atoms, 32 k-points): 11 s (bands at 7 k-points) and 14 s (with a search for the band edges over many further k-points) on 16 vCPUs (AMD EPYC).", "Together these used 21 vCPU-minutes."]}}